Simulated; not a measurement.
{"material": "amorphous Hf₈₅Mg₁₀Al₅ oxide", "family": "amorphous high-κ oxides", "design": {"base": "Hf", "second": "Al", "second_percent": 5, "third": "Mg", "third_percent": 10, "fourth": null, "fourth_percent": 0, "nitrogen": 0}, "nominal_atomic_percent": {"Al": 1.74, "Hf": 29.57, "Mg": 3.48, "O": 65.22}, "method": "One cell of this glass, which learned potentials quenched from the melt and DFT then relaxed. One cell's values scatter about the glass's. Springs kept the hot anions from pairing. So fast a quench leaves more disorder than a real glass has, and the composition may really crystallise or unmix. VASP then calculated the cells in r²SCAN+rVV10 at one k-point, without spin. A cell counts as relaxed if no force is over 0.15 eV/Å. A learned potential proposes how the ions follow a strain or a field, and directions in which it slides are pinned. That can leave one cell's modulus a fifth too high. The moduli are Voigt's averages, an upper bound. Neighbours are counted within 1.32 times the cation's usual distance to its three nearest anions, and their means are over the cations. The mean bond length averages each kind of bond's median. The formation energy is from the elements' crystals and molecules, whose runs had their own cutoff and k-meshes, with no correction. The electrons' responses are plain r²SCAN's. The spectrum is of independent electrons on a finer mesh, with the empty bands raised by HSE06's shift. Tauc's line is fitted where α is 30,000 to 200,000 per cm, and no gap is given where it ends well below the cells' lowest transitions. The index is at 633 nm, from ε∞ in a finite field, with that spectrum's dispersion.", "check_against_measurements": {"summary": "Against measurements on dense films and bulk glasses of oxides and oxynitrides, this method's mean error, and its root-mean-square error in a change, were: density 1% low and 5% (45 cases); Young's modulus 18% low and 21% (29 cases); index 1% high and 3% (34 cases); dielectric constant κ 3% low and 37% (76 cases); Tauc gap 13% low and 23% (31 cases, and 1 with no value). Over amorphous materials of all sorts, they were 1% high and 2% for 50 bond lengths, and 1% high and 13% for 53 coordination numbers. No formation energy or thermal conductivity was compared.", "properties": {"density": {"bar": "met", "least_change_taken_as_resolved": "12%"}, "Young's modulus": {"bar": "missed, with an error in a change of 21% (23% among films), against a bar of 11% and 64% for predicting no change", "least_change_taken_as_resolved": "26%"}, "refractive index": {"bar": "missed, with an error in a change of 4.1% among films, against a bar of 3.5% and 19% for predicting no change", "least_change_taken_as_resolved": "7%"}, "dielectric constant κ": {"bar": "missed, with an error in a change of 37% (45% among films), against a bar of 15% and 90% for predicting no change", "least_change_taken_as_resolved": "57%"}, "Tauc gap": {"bar": "missed, with an error in a change of 23%, against a bar of 9% and 39% for predicting no change", "least_change_taken_as_resolved": "26%"}, "mean bond length": {"bar": "missed, with an error in a change of 2.7% among films, against a bar of 2% and 22% for predicting no change", "least_change_taken_as_resolved": "4%"}, "mean coordination number": {"bar": "missed, with an error in a change of 13% (15% among films), against a bar of 10% and 69% for predicting no change", "least_change_taken_as_resolved": "17%"}}}, "atoms_in_the_cell": {"Al": 2, "Hf": 30, "Mg": 3, "O": 66}, "density_g_per_cm3": 8.953, "youngs_modulus_gpa": 149.662, "mean_coordination": 6.286, "mean_bond_length_angstrom": 2.097, "formation_energy_ev_per_atom": -3.661, "static_dielectric_constant": 18.771, "refractive_index": 2.057, "tauc_gap_ev": 5.551, "bulk_modulus_gpa": 121.106, "shear_modulus_gpa": 57.828, "electronic_dielectric_constant": 4.113, "hse06_gap_between_levels_at_gamma_ev": 5.486, "failures": [], "structure_from_the_learned_potential": {"cubic_cell_side_angstrom": 10.709, "positions_angstrom": {"Al": [[2.916, 10.0, 3.492], [7.773, 7.748, 6.704]], "Hf": [[10.084, 3.107, 3.105], [10.197, 2.784, 8.598], [0.353, 0.507, 5.817], [9.477, 7.946, 9.302], [8.515, 9.319, 1.394], [6.094, 7.295, 0.354], [7.731, 6.659, 3.461], [4.512, 6.117, 7.983], [0.599, 0.619, 1.034], [5.199, 9.243, 7.934], [2.042, 8.309, 7.277], [2.279, 3.982, 7.702], [1.611, 6.303, 9.835], [10.576, 6.049, 1.914], [7.559, 4.902, 7.998], [5.673, 0.495, 0.196], [8.333, 4.032, 0.559], [3.173, 6.671, 2.091], [1.849, 5.465, 4.66], [8.316, 0.191, 8.565], [8.213, 2.365, 5.792], [3.131, 9.465, 0.395], [4.999, 0.532, 5.178], [2.295, 0.746, 8.8], [5.387, 2.386, 7.679], [6.922, 2.002, 2.701], [10.625, 8.433, 4.328], [4.993, 4.357, 4.88], [5.072, 4.042, 10.575], [3.391, 2.31, 2.65]], "Mg": [[1.499, 3.552, 0.461], [10.07, 5.756, 6.347], [4.977, 7.724, 5.014]], "O": [[2.407, 0.181, 1.883], [10.672, 4.929, 3.793], [1.259, 6.972, 3.178], [3.475, 3.233, 0.853], [10.342, 4.162, 1.145], [3.249, 0.965, 4.197], [3.184, 8.633, 2.326], [1.195, 2.199, 7.42], [3.741, 4.892, 6.433], [1.436, 10.292, 7.257], [8.114, 3.301, 3.976], [3.521, 5.084, 9.532], [7.115, 1.384, 7.304], [9.491, 7.756, 2.716], [3.767, 0.541, 10.249], [9.151, 3.872, 6.937], [1.782, 5.458, 1.149], [9.748, 9.852, 5.351], [5.575, 4.316, 8.46], [1.109, 2.311, 2.203], [8.954, 4.257, 9.39], [4.352, 9.484, 4.468], [6.839, 5.383, 10.271], [0.699, 7.909, 8.722], [5.052, 1.121, 2.044], [8.907, 1.734, 9.671], [1.377, 10.164, 10.308], [4.88, 5.926, 1.273], [2.391, 6.366, 7.936], [5.32, 7.545, 9.194], [6.689, 3.763, 6.331], [3.242, 9.326, 8.721], [6.159, 6.037, 4.462], [6.493, 10.255, 9.182], [5.787, 2.205, 9.781], [1.408, 9.8, 4.45], [6.547, 3.361, 1.192], [9.59, 1.165, 7.191], [10.193, 1.99, 4.77], [8.92, 6.519, 7.824], [2.846, 3.914, 3.896], [6.379, 8.853, 6.289], [3.452, 2.468, 8.426], [8.813, 2.307, 1.762], [4.015, 7.822, 6.766], [0.953, 4.367, 9.204], [1.02, 4.671, 6.277], [6.905, 8.017, 2.303], [7.332, 0.191, 1.473], [5.237, 3.162, 3.352], [0.921, 1.898, 10.049], [8.755, 7.161, 5.226], [3.657, 6.357, 4.1], [2.838, 7.501, 0.109], [0.833, 7.312, 5.782], [4.619, 2.481, 5.814], [6.872, 1.062, 4.56], [10.493, 6.796, 0.042], [8.447, 5.468, 2.038], [7.994, 7.81, 0.005], [5.172, 9.185, 0.498], [10.142, 10.209, 2.168], [9.322, 9.831, 10.214], [4.607, 0.324, 7.156], [6.514, 6.427, 7.165], [8.605, 8.998, 7.774]]}}, "structure_relaxed_by_dft": {"cubic_cell_side_angstrom": 10.664, "positions_angstrom": {"Al": [[2.9, 9.949, 3.471], [7.768, 7.776, 6.677]], "Hf": [[10.032, 3.09, 3.1], [10.175, 2.847, 8.53], [0.397, 0.52, 5.789], [9.475, 7.978, 9.255], [8.461, 9.24, 1.426], [6.086, 7.235, 0.353], [7.721, 6.531, 3.427], [4.498, 6.117, 7.937], [0.526, 0.563, 1.028], [5.197, 9.228, 7.92], [2.043, 8.287, 7.202], [2.305, 3.962, 7.634], [1.608, 6.271, 9.773], [10.512, 5.989, 1.864], [7.527, 4.925, 7.975], [5.628, 0.502, 0.231], [8.337, 3.853, 0.456], [3.148, 6.606, 2.066], [1.813, 5.486, 4.648], [8.284, 0.277, 8.604], [8.176, 2.355, 5.776], [3.114, 9.396, 0.403], [4.95, 0.552, 5.157], [2.284, 0.733, 8.782], [5.367, 2.395, 7.645], [6.894, 1.971, 2.707], [10.549, 8.442, 4.246], [4.931, 4.35, 4.827], [5.043, 4.018, 10.526], [3.337, 2.288, 2.652]], "Mg": [[1.485, 3.492, 0.446], [10.016, 5.775, 6.305], [4.991, 7.705, 4.976]], "O": [[2.351, 0.136, 1.88], [10.609, 4.924, 3.772], [1.248, 6.944, 3.119], [3.457, 3.189, 0.843], [10.299, 4.082, 1.103], [3.167, 0.965, 4.208], [3.184, 8.565, 2.325], [1.214, 2.194, 7.347], [3.725, 4.896, 6.394], [1.41, 10.252, 7.261], [8.072, 3.297, 3.953], [3.509, 5.073, 9.471], [7.093, 1.381, 7.294], [9.416, 7.654, 2.676], [3.74, 0.535, 10.235], [9.102, 3.888, 6.897], [1.76, 5.397, 1.115], [9.707, 9.842, 5.33], [5.546, 4.319, 8.416], [1.09, 2.261, 2.193], [9.019, 4.383, 9.317], [4.347, 9.457, 4.432], [6.839, 5.316, 10.204], [0.713, 7.882, 8.657], [4.999, 1.056, 2.107], [8.788, 1.932, 9.696], [1.358, 10.086, 10.271], [4.868, 5.85, 1.248], [2.385, 6.354, 7.876], [5.32, 7.519, 9.155], [6.64, 3.741, 6.307], [3.236, 9.285, 8.685], [6.143, 5.988, 4.448], [6.471, 10.244, 9.18], [5.765, 2.187, 9.723], [1.431, 9.737, 4.481], [6.528, 3.266, 1.166], [9.573, 1.186, 7.229], [10.143, 2.0, 4.781], [8.888, 6.58, 7.782], [2.811, 3.912, 3.872], [6.363, 8.856, 6.266], [3.441, 2.46, 8.43], [8.819, 2.183, 1.785], [4.017, 7.816, 6.722], [0.992, 4.328, 9.151], [0.992, 4.665, 6.257], [6.873, 7.911, 2.287], [7.288, 0.161, 1.513], [5.2, 3.132, 3.327], [0.869, 1.854, 9.993], [8.719, 7.155, 5.185], [3.66, 6.318, 4.076], [2.856, 7.432, 0.104], [0.836, 7.291, 5.716], [4.537, 2.49, 5.796], [6.84, 1.081, 4.586], [10.456, 6.808, 0.033], [8.413, 5.334, 1.994], [7.964, 7.819, 10.632], [5.162, 9.134, 0.501], [10.138, 10.034, 2.267], [9.323, 9.889, 10.255], [4.577, 0.338, 7.134], [6.501, 6.436, 7.121], [8.56, 9.06, 7.776]]}}, "run_times": ["melt and quench on the learned potential PET-MAD-S 1.6 (with VASP's single points, to correct its pressure), 6 runs (98 to 101 atoms): 2,801 to 7,864 s each on 4 vCPUs (AMD EPYC, Intel Xeon).", "r²SCAN+rVV10 relaxation in VASP, 6 runs (98 to 101 atoms): 353 to 877 s each on 16 vCPUs (AMD EPYC, Intel Xeon).", "r²SCAN response to a field in VASP, 4 runs (98 to 101 atoms): 1,023 to 2,465 s each on 16 vCPUs (AMD EPYC, Intel Xeon).", "r²SCAN+rVV10 force constants in VASP, 4 runs (98 to 101 atoms): 613 to 880 s each on 16 vCPUs (AMD EPYC, Intel Xeon).", "r²SCAN+rVV10 elastic constants in VASP, 6 runs (98 to 101 atoms): 1,000 to 1,740 s each on 16 vCPUs (AMD EPYC, Intel Xeon).", "HSE06 levels in VASP, 4 runs (98 to 101 atoms): 261 to 332 s each on 16 vCPUs (AMD EPYC, Intel Xeon).", "r²SCAN optical spectrum in VASP, 4 runs (98 to 101 atoms): 524 to 811 s each on 16 vCPUs (AMD EPYC, Intel Xeon)."]}